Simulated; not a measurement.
{"formula": "NiSn(BO3)2", "space_group": "R-3", "property": "lattice thermal conductivity", "of": {"temperature_K": 300}, "method": {"name": "the phonons' Boltzmann equation with three-phonon, four-phonon and isotope scattering but none by spins, and wave-like tunnelling between branches, on forces from r²SCAN+U", "program": "The DFT code, phono3py 4.13 and FourPhonon 1.3, with our own scripts for the force constants", "known_error": "In our test of r²SCAN near 300 K on 44 crystals that are bonded in three dimensions, it lay typically 13% above single crystals' measured values and 50% above polycrystals', and one in ten was off by a factor of 2. None of those was a metal or a magnet, or held hydrogen."}, "notes": ["The conductivity is a mean over directions, for the perfect lattice as it is at 0 K, whether or not that survives to this temperature.", "The force constants were fitted to the forces in 142 randomly displaced supercells, with Born charges found by perturbation theory with PBEsol+U, on the crystal as relaxed in that, with a U of 6.2 eV on Ni.", "The forces are those of the ferromagnetic state that was calculated, at 0 K. Heat that the spins carry is left out, and so is their scattering of phonons. That scattering would lower the lattice's part, above all where the spins are disordered. In our test at 300 K, MnF₂, MnO and MnTe, and NiO and Fe₂O₃ with a U, came out at 0.7 to 1.4 times their measured conductivities, but Cr₂O₃ at 3.4 times.", "The strongest bonds set the cubic forces' share, which says little of a loosely held atom.", "The carriers' medians are weighted by the heat that each mode carries, and that of the free path needn't be the product of the other two. These medians follow whichever modes still carry the heat, so more scattering can raise them.", "Branches are counted from the lowest at each wavevector.", "The phonons' mesh has 1,089 wavevectors, and a listed mode's share of the heat is that of all its equivalent wavevectors together. The modes nearest Γ also stand for the longer waves that the mesh misses, so their shares, and those of the lowest frequencies, depend on the mesh.", "Tunnelling between branches is in the conductivity, and is left out of the shares of the heat and of the medians.", "The grains' walls are taken to scatter every phonon. The values by axis within one grain include tunnelling.", "The crystal is taken as perfectly ordered, and any mixing of its elements on one kind of site, as in a solid solution, would usually lower the conductivity, and greatly if their masses differ widely.", "The heat capacity and the diffusivity too are the vibrations' alone.", "Wavevectors q are in the reciprocal axes of the conventional cell.", "The values leave out spin–orbit coupling.", "The remaining notes are on the crystal's structure and ground state.", "In our tests on oxides of divalent Mn or Ni, the gap in r²SCAN with a U was mostly too narrow, by up to 1.8 eV.", "r²SCAN+U can choose the wrong magnetic order, or give one to a crystal that really has none."], "caution": "The crystal's structure or ground state is in some doubt; see the notes after the results.", "structure": {"cell": {"a": 4.707, "c": 14.809}, "sites": [["Ni", "3a", 0, 0, 0], ["Sn", "3b", 0, 0, 0.5], ["B", "6c", 0, 0, 0.2495], ["O", "18f", -0.0016, 0.2915, 0.7509]], "relaxed_in": "r²SCAN+U (U = 2.4 eV on Ni)", "starting_structure": "a calculated one from the Open Quantum Materials Database"}, "values": {"conductivity_W_per_m_K": 17, "conductivity_by_axis_W_per_m_K": {"a": 18, "b": 18, "c": 15}, "isotopically_pure_conductivity_W_per_m_K": 18, "conductivity_in_100_nm_grains_W_per_m_K": 9.5, "conductivity_by_axis_within_one_100_nm_grain_W_per_m_K": {"a": 10, "b": 10, "c": 7.5}, "frequency_below_which_heat_is_carried_in_100_nm_grains_cm-1": {"50%": 116, "90%": 274}, "percent_of_heat_by_the_lowest_three_branches_in_100_nm_grains": 79, "lattice_thermal_diffusivity_mm2_per_s": 6.3, "isochoric_heat_capacity_MJ_per_m3_K": 2.7, "heat_carriers": {"median_free_path_nm": 66, "median_speed_km_per_s": 4.0, "median_lifetime_ps": 15, "percent_of_heat_capacity_that_carries_half_the_heat": 1.1}, "frequency_below_which_heat_is_carried_cm-1": {"50%": 94, "90%": 201}, "percent_of_heat_by_frequency_cm-1": {"0 to 50": 21, "50 to 100": 34, "100 to 150": 29, "150 to 200": 6, "200 to 250": 3, "250 to 300": 3, "over 300": 4}, "percent_of_heat_by_branch": {"1": 26, "2": 34, "3": 28, "4": 1, "5": 2, "6": 1, "7 to 30": 8}, "modes_that_carry_the_most_heat": [{"branch": 3, "at": "q = (1/11, 0, 0)", "equivalent_wavevectors": 6, "frequency_cm-1": 63, "speed_km_per_s": 8.3, "lifetime_ps": 35, "percent_of_heat": 5.9}, {"branch": 2, "at": "q = (1/11, 0, 0)", "equivalent_wavevectors": 6, "frequency_cm-1": 36, "speed_km_per_s": 4.9, "lifetime_ps": 91, "percent_of_heat": 5.4}, {"branch": 3, "at": "q = (0, 0, 1/3)", "equivalent_wavevectors": 2, "frequency_cm-1": 49, "speed_km_per_s": 6.4, "lifetime_ps": 110, "percent_of_heat": 4.3}, {"branch": 2, "at": "q = (1/11, 0, 1/3)", "equivalent_wavevectors": 6, "frequency_cm-1": 43, "speed_km_per_s": 4.0, "lifetime_ps": 120, "percent_of_heat": 4.2}, {"branch": 1, "at": "q = (0, 1/11, 1/3)", "equivalent_wavevectors": 6, "frequency_cm-1": 44, "speed_km_per_s": 4.1, "lifetime_ps": 73, "percent_of_heat": 2.7}, {"branch": 3, "at": "q = (0, 1/11, 1/3)", "equivalent_wavevectors": 6, "frequency_cm-1": 74, "speed_km_per_s": 6.9, "lifetime_ps": 24, "percent_of_heat": 2.5}, {"branch": 1, "at": "q = (1/11, 0, 1/3)", "equivalent_wavevectors": 6, "frequency_cm-1": 41, "speed_km_per_s": 4.0, "lifetime_ps": 55, "percent_of_heat": 1.9}, {"branch": 3, "at": "q = (1/11, 0, 1/3)", "equivalent_wavevectors": 6, "frequency_cm-1": 80, "speed_km_per_s": 7.5, "lifetime_ps": 14, "percent_of_heat": 1.7}], "heat_capacity_weighted_anharmonic_linewidth_percent_of_frequency": 0.86, "cubic_forces_at_classical_thermal_displacements_percent_of_harmonic": 12, "four_phonon_percent_of_heat_carrying_phonons_scattering": 3, "tunnelling_percent_of_conductivity": 1}, "ground_state": {"method": "r²SCAN+U", "program": "dft", "energy_above_hull_meV_per_atom": 0, "magnetic_order": "ferromagnetic", "kind_of_order_is_decided_in_this_method": false}, "notes_on_the_results": {"notes": ["The conductivity would be 3% higher without four-phonon scattering, and 1% higher in the relaxation-time approximation.", "Our own correction for the longest sound waves, which phono3py's mesh samples poorly, gives 13% of the conductivity.", "By the fitted force constants, the lowest optical mode at Γ is 204 cm⁻¹, with 35% of its kinetic energy on Sn, 33% on Ni and 31% on O; and the lowest mode of the waves that double the cell, at q = (0, 0, 3/2), is 105 cm⁻¹, moving the atoms mostly perpendicular to c, with 65% of its kinetic energy on Sn and 28% on O. A mode can be low because its atoms are heavy, so these shares needn't show which atom is held most loosely.", "A separate calculation of its harmonic spectrum, by frozen waves, found no imaginary mode at its own wavevectors.", "The remaining notes are on the crystal's structure and ground state.", "The magnetic order is undecided, since the lowest states are too close to rank with confidence.", "The gap depends on the order: in r²SCAN+U and on the same k-points, another state, with opposed spins and no net moment, has a gap that is 0.15 eV wider."]}, "run_times": {"this_property": ["Drawing of randomly displaced supercells: 1 s on 4 vCPUs (AMD EPYC).", "r²SCAN+U single point, 118 runs (spin-polarised): from 6 s (30 atoms, 18 k-points) to 17 s (50 atoms, 12 k-points) on 16 vCPUs (AMD EPYC), summing to 22 min.", "r²SCAN+U single point, 28 runs (spin-polarised): from 13 s (30 atoms, 12 k-points) to 30 s (40 atoms, 9 k-points) on 4 vCPUs (AMD EPYC), summing to 8.9 min.", "PBEsol+U single point, 2 runs (10 atoms, spin-polarised): 7 s (100 k-points) and 16 s (448 k-points) on 4 vCPUs (AMD EPYC).", "PBEsol+U relaxation (10 atoms, 100 k-points, spin-polarised, 6 steps): 11 s on 4 vCPUs (AMD EPYC).", "PBEsol+U single point with band energies (10 atoms, 448 k-points, bands at 139 k-points, spin-polarised): 8 s on 16 vCPUs (AMD EPYC).", "PBEsol+U single point with band energies (10 atoms, 448 k-points, bands at 31 k-points, spin-polarised): 16 s on 4 vCPUs (AMD EPYC).", "PBEsol+U DFPT permittivity and Born charges with their ground state (10 atoms, 100 k-points, further k-points of its own for the field's response, spin-polarised): 13 s on 16 vCPUs (AMD EPYC).", "phono3py and FourPhonon, phonon Boltzmann transport with three-phonon scattering and randomly sampled four-phonon processes, after a fit of force constants to given forces (10 atoms, 1,089 three-phonon q-points): 4.2 min on 16 vCPUs (AMD EPYC).", "Together these used 7.6 vCPU-hours."]}}